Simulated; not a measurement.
{"formula": "DyAu2Si2", "space_group": "I4/mmm", "property": "electron–phonon coupling and superconductivity", "method": {"name": "Harmonic phonons and their coupling to the electrons by linear response in r²SCAN, without spin–orbit coupling, and then the isotropic Eliashberg equations, with an assumed μ* of 0.13, the conventional value (arXiv:cond-mat/9604124), which we take at the phonons' root mean square energy", "program": "our DFT code", "known_error": "In our tests on 39 superconductors it gave 0.3 to 5.5 times the measured transition temperature, and typically 1.3 times, on 20 its λ was typically 1.5 times the value inferred from experiment, and a few metals that hardly superconduct, or don't, got transitions of up to 12 K, but no crystal in those tests has 4f moments."}, "notes": ["The mesh of phonons stands for a supercell 12 Å wide. The electrons' smearing of 0.4 eV, with which the phonons were calculated, can hide a weak charge-density wave. For the sums over the Fermi surface, the phonons and their coupling were interpolated onto a much denser mesh.", "The 4f moments of Dy, which would break the pairs and could remove any transition, are left out. Spin–orbit coupling is left out, which may matter with Au.", "A transition temperature of zero means that none was found down to 0.1 K.", "Our own script gets the gap at 0 K, which is Δ and not 2Δ, from the isotropic transition by Mitrović's fit, the coherence length from that gap, and the penetration depth from λ and the plasma energy, as means over directions for a crystal without defects.", "The remaining notes are on the crystal's structure and ground state.", "Dy is calculated as trivalent, with its 4f electrons held in the core, so their moment and levels are left out. Its PAW file is pslibrary's, regenerated with an added f projector that was set by agreement with VASP.", "The ground state's values with spin–orbit coupling are our DFT code's without it, plus the changes that VASP finds in r²SCAN, since our DFT code can't add it with our PAW files that hold 4f electrons in the core."], "caution": "Some of these results are doubtful; see the notes after them.", "structure": {"cell": {"a": 4.24, "c": 10.166}, "sites": [["Dy", "2a", 0, 0, 0], ["Au", "4d", 0, 0.5, 0.25], ["Si", "4e", 0, 0, 0.3876]], "relaxed_in": "r²SCAN", "starting_structure": "a measured one from the Crystallography Open Database"}, "values": {"electron_phonon_coupling_lambda": 0.41, "lambda_by_the_element_that_moves": {"Dy": 0.1, "Au": 0.2, "Si": 0.1}, "three_lowest_branches_share_of_lambda_percent": 28, "most_strongly_coupled_share_of_the_zone_that_gives_half_of_lambda_percent": 41, "superconducting_temperature_without_4f_moments_K": 0.23, "superconducting_temperature_at_other_mu_star_without_4f_moments_K": {"0.10": 0.52, "0.16": 0}, "superconducting_temperature_anisotropic_without_4f_moments_K": 0.26, "superconducting_temperature_by_mcmillans_formula_without_4f_moments_K": 0.28, "superconducting_temperature_by_allen_and_dynes_formula_without_4f_moments_K": 0.29, "superconducting_gap_without_4f_moments_meV": 0.036, "london_penetration_depth_without_4f_moments_nm": 46, "coherence_length_without_4f_moments_nm": 3600, "sommerfeld_coefficient_with_phonon_enhancement_mJ_per_K2_per_mol_of_formula_units": 4.0, "states_of_both_spins_at_fermi_level_per_eV_per_atom": 0.24, "plasma_energy_eV": 5.1, "root_mean_square_fermi_speed_1e6_m_per_s": 0.86, "coupling_weighted_logarithmic_mean_phonon_energy_meV": 12, "coupling_weighted_root_mean_square_phonon_energy_meV": 19, "lambda_times_mean_square_phonon_energy_meV2": 150, "phonon_energy_below_which_half_of_lambda_lies_meV": 9.8, "highest_phonon_energy_meV": 61}, "ground_state": {"method": "r²SCAN", "program": "our DFT code", "energy_above_hull_meV_per_atom": 7, "magnetic_order_without_4f_moments": "none"}, "notes_on_the_results": {"notes": ["The density of states is averaged over much less than 0.1 eV, and a mean over that range differs from it.", "The anisotropic transition temperature is from equations that let the gap vary over the Fermi surface, and follow the density of states away from the Fermi level. At a quarter of that temperature, the middle 90% of the states at the Fermi level have gaps of 0.032 to 0.051 meV, a spread of 50% of their mean. With a transition under 1 K, that spread is unsure, and isn't among the values.", "With an eighth of the points on the mesh for the Fermi surface, λ comes out within 1%, and the transition within 0.1 K. The full mesh's density of states is within 3% of the converged one. The phonons' own mesh wasn't refined. At q = (0.5, 0, 0.5) in the reciprocal axes of the cell that is given, where a distortion would double the primitive cell, the phonons are merely interpolated, so an instability there could be missed."]}, "run_times": {"this_property": ["Our DFT code, r²SCAN single point, 2 runs (5 atoms): 6 s (128 k-points) and 8 s (972 k-points) on 4 vCPUs (Intel Xeon).", "Our DFT code, r²SCAN relaxation (5 atoms, 400 k-points, 2 steps): 7 s on 4 vCPUs (Intel Xeon).", "Our DFT code, r²SCAN DFPT electron–phonon coupling with its ground state, Boltzmann resistivity and Eliashberg equations (5 atoms, 432 k-points, 16-point q-mesh, 8,192-point fine k- and q-mesh): 42 min on 16 vCPUs (Intel Xeon).", "Together these used 11 vCPU-hours."]}}